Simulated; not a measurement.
{"formula": "Mg3Pd7P2", "space_group": "Cmmm", "property": "Bader charges", "method": {"name": "r²SCAN, with Bader's analysis of the density", "program": "our DFT code", "known_error": "In our tests on over 100 crystals, our DFT code's and VASP's mean charges of an element differed by 0.01 e in the median, and by about 0.3 e at most, in perchlorates, where our DFT code's match a calculation with all the electrons."}, "notes": ["Sites are numbered by element in the order of the structure's list, and are given only where an element's atoms differ by 0.05 e or more.", "A Bader charge is not an oxidation state: in a salt it's usually smaller, and in an alloy it also counts how the atoms share the space.", "Our own script averages the atoms' charges, and gives any maximum of the density on a bond between two like atoms of a non-metal or metalloid to those atoms.", "Electrons between the atoms, as in an electride, count as an atom's unless the density has a maximum there."], "values": {"mean_charges_e": {"Mg": 1.62, "Pd": -0.65, "P": -0.16}, "charges_of_unlike_sites_e": {"Pd1": -0.67, "Pd2": -0.38, "Pd3": -0.38, "Pd4": -1.17}, "mean_basin_volumes_Å3": {"Mg": 6.4, "Pd": 20.5, "P": 16.5}}, "structure": {"cell": {"a": 3.965, "b": 25.605, "c": 3.851}, "sites": [["Mg", "2a", 0, 0, 0], ["Mg", "4i", 0, 0.1906, 0], ["Pd", "2c", 0.5, 0, 0.5], ["Pd", "4i", 0, 0.42, 0], ["Pd", "4j", 0, 0.0809, 0.5], ["Pd", "4j", 0, 0.2834, 0.5], ["P", "4j", 0, 0.3704, 0.5]], "relaxed_in": "r²SCAN", "starting_structure": "a calculated one from the Alexandria database"}, "ground_state": {"method": "r²SCAN", "program": "our DFT code", "energy_above_hull_meV_per_atom": 73, "magnetic_order": "none"}, "run_times": {"this_property": ["Our DFT code, r²SCAN single point with Bader charges (12 atoms, 448 k-points): 1.9 min on 4 vCPUs (Intel Xeon)."]}}